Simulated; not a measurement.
{"formula": "RbCr5O8", "space_group": "C2/m", "property": "altermagnetism and spin splitting", "method": {"name": "r²SCAN+U (U = 1 eV on Cr)", "program": "dft", "known_error": "Its classing of a given order agreed with a second analysis for all 137 antiferromagnets in our tests, so it is as sure as the calculated order and structure."}, "notes": ["The remaining notes are on the crystal's structure and ground state.", "In our tests on oxides, the gap in r²SCAN with a U missed measured ones by 0.5 eV on average, and was about as often too wide as too narrow.", "r²SCAN+U can choose the wrong magnetic order, or give one to a crystal that really has none."], "structure": {"cell": {"a": 14.899, "b": 2.977, "c": 7.431, "beta": 106.01}, "sites": [["Rb", "2a", 0, 0, 0], ["Cr", "2d", 0, 0.5, 0.5], ["Cr", "4i", 0.1595, 0, 0.4655], ["Cr", "4i", 0.2044, 0, 0.8324], ["O", "4i", 0.0789, 0, 0.6353], ["O", "4i", 0.2656, 0, 0.3493], ["O", "4i", 0.324, 0, 0.0258], ["O", "4i", 0.4127, 0, 0.6626]], "relaxed_in": "r²SCAN+U (U = 1 eV on Cr)", "starting_structure": "a calculated one from the Open Quantum Materials Database"}, "values": {"is_altermagnet": false, "largest_spin_moment_within_a_sphere_μB": 2.43}, "ground_state": {"method": "r²SCAN+U", "program": "dft", "energy_above_hull_meV_per_atom": 11, "magnetic_order": "antiferromagnetic"}, "notes_on_the_results": {"notes": ["In the calculated order, spins are opposed in all of the Cr2–Cr3 pairs at 2.62 Å and in all of the Cr1–Cr2 pairs at 2.88 Å. An element's sites are numbered as they come in the structure. The real crystal's pattern can be another.", "It isn't an altermagnet, since a translation takes one spin's atoms to the other's, which makes the two spins' bands the same at every k-point. None of the orders that were searched is one."]}}